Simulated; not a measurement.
{"formula": "CuN2F2", "space_group": "C2/m", "property": "infrared spectrum", "method": {"name": "r²SCAN+rVV10, from the harmonic vibrations at Γ and the Born charges, with those charges from Berry phases, and with the electronic permittivity in HSE06", "program": "dft", "known_error": "In our tests of r²SCAN on 200 measured infrared and Raman lines of 41 crystals, half of the frequencies were within 1.6% and nine in ten within 7%, soft ones worst, but no intensity was compared with a measurement; none of those tests was on a magnet."}, "notes": ["In our tests HSE06's electronic permittivity was 5% below the measured one in MnO, and 7 to 25% below PBEsol+U's in four oxides.", "By symmetry, the optical modes are 4Ag + 2Bg, seen in Raman spectra alone; and 2Au + 4Bu, seen in infrared spectra alone.", "Only a few kinds of bond are examined in naming a mode's motion, so it may also stretch others.", "The magnetic order has less symmetry than the atoms, and the modes are averaged over its domains, so any splitting that it causes is left out.", "The lines are at their harmonic, transverse frequencies. Stability away from Γ wasn't calculated. Intensities are areas, averaged over directions and for a mole of the formula as it's written. A relative one has the largest as 100, and is null where symmetry forbids the line. Brackets give the direction of the field that is absorbed. Only the main shares of the kinetic energy are given.", "The remaining notes are on the crystal's structure and ground state.", "Without a U, the gap in r²SCAN+rVV10 of a compound with moments on an open d shell can be several times too narrow.", "r²SCAN+rVV10 can choose the wrong magnetic order, or give one to a crystal that really has none."], "values": {"infrared_active_lines": 6, "strongest_line_cm-1": 416, "its_intensity_km_per_mol": 324, "total_intensity_km_per_mol": 539, "highest_polar_longitudinal_frequency_cm-1": 528, "lines": [{"frequency_cm-1": 51, "symmetry": "Au (∥ b)", "relative_intensity": 0, "raman_active": false, "kinetic_energy": "N 78%", "motion": "shifts N₂ groups"}, {"frequency_cm-1": 69, "symmetry": "Bu (⊥ b)", "relative_intensity": 0, "raman_active": false, "kinetic_energy": "N 78%, Cu 16%", "motion": "shifts N₂ groups"}, {"frequency_cm-1": 92, "symmetry": "Bu (⊥ b)", "relative_intensity": 0, "raman_active": false, "kinetic_energy": "N 78%, Cu 17%", "motion": "shifts N₂ groups"}, {"frequency_cm-1": 124, "symmetry": "Bg", "relative_intensity": null, "raman_active": true, "kinetic_energy": "N 100%", "motion": "turns N₂ groups"}, {"frequency_cm-1": 126, "symmetry": "Ag", "relative_intensity": null, "raman_active": true, "kinetic_energy": "N 100%", "motion": "turns N₂ groups"}, {"frequency_cm-1": 204, "symmetry": "Bu (⊥ b)", "relative_intensity": 33, "raman_active": false, "kinetic_energy": "F 66%, Cu 33%"}, {"frequency_cm-1": 208, "symmetry": "Ag", "relative_intensity": null, "raman_active": true, "kinetic_energy": "F 100%"}, {"frequency_cm-1": 285, "symmetry": "Bg", "relative_intensity": null, "raman_active": true, "kinetic_energy": "F 100%", "motion": "stretches Cu–F"}, {"frequency_cm-1": 416, "symmetry": "Au (∥ b)", "relative_intensity": 100, "raman_active": false, "kinetic_energy": "F 63%, Cu 37%", "motion": "stretches Cu–F"}, {"frequency_cm-1": 436, "symmetry": "Ag", "relative_intensity": null, "raman_active": true, "kinetic_energy": "F 100%", "motion": "stretches Cu–F"}, {"frequency_cm-1": 459, "symmetry": "Bu (⊥ b)", "relative_intensity": 33, "raman_active": false, "kinetic_energy": "F 63%, Cu 36%", "motion": "stretches Cu–F"}, {"frequency_cm-1": 2414, "symmetry": "Ag", "relative_intensity": null, "raman_active": true, "kinetic_energy": "N 100%", "motion": "stretches N–N"}]}, "structure": {"cell": {"a": 6.167, "b": 2.944, "c": 7.69, "beta": 101.22}, "sites": [["Cu", "2a", 0, 0, 0], ["N", "4i", 0.0214, 0, 0.4343], ["F", "4i", 0.3351, 0, 0.8794]], "relaxed_in": "r²SCAN+rVV10", "starting_structure": "a calculated one from the Alexandria database"}, "ground_state": {"method": "r²SCAN+rVV10", "program": "dft", "energy_above_hull_meV_per_atom": 73, "magnetic_order": "antiferromagnetic"}, "notes_on_the_results": {"notes": ["The Born charges, as means over directions and each element's atoms, are 2.00 for Cu, 0.00 for N and −1.00 for F. A line's dipole needn't follow from the mean Born charges, since their principal values run from 1.31 to 2.81 for Cu and from −1.41 to −0.64 for F."]}, "run_times": {"this_property": ["r²SCAN+rVV10 finite-difference Γ-point phonons with their ground state (20 atoms, 64 k-points, spin-polarised): 14 min on 16 vCPUs (Intel Xeon).", "r²SCAN+rVV10 single point with Berry-phase polarisation, 31 runs (20 atoms, 108 k-points, spin-polarised): 14 to 82 s each on 16 vCPUs (Intel Xeon), summing to 25 min.", "HSE06 single point (20 atoms, 20 k-points, spin-polarised): 39 s on 16 vCPUs (Intel Xeon).", "HSE06 DFPT permittivity and Born charges with their ground state (20 atoms, 20 k-points, further k-points of its own for the field's response, spin-polarised): 7.2 min on 32 vCPUs (Intel Xeon).", "Together these used 14 vCPU-hours."]}}